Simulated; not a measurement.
{"formula": "AgCuI2Br6", "space_group": "P-1", "property": "one free layer's structure and bands, and the energy to peel it off the crystal", "method": {"name": "r²SCAN+rVV10, with HSE06 for the gap that is marked so", "program": "dft", "known_error": "Layers with moments or a Hubbard U are all but untested against measurement, and in our tests of r²SCAN+rVV10 on others its exfoliation energies lay within the wide scatter of measurements for three crystals and 35% under the one measurement for a fourth, the gaps of 11 monolayers were on average a fifth narrower than tunnelling spectra give on a substrate (which itself narrows them), and the ionisation energies of three dichalcogenides were within 0.15 eV of the usual values on a substrate, so that with the narrow gaps their affinities came out 0.4 to 0.6 eV too large, while wide-gap BN's ionisation energy was 1.5 eV too small. Those tests were all without HSE06."}, "notes": ["Energies are for each Å² that the layer has in the crystal.", "Here k is in the reciprocal vectors of the layer's cell.", "The layer's other figures leave out spin–orbit coupling.", "The free layer keeps the order of spins that it has within the crystal, though the crystal as a whole is antiferromagnetic, and no other was tried.", "Without a Hubbard U, r²SCAN can turn an insulating oxide or halide with moments into a metal, so the real layer may have a much wider gap.", "The layer was relaxed with about 14 Å of vacuum between its images, keeping its symmetry, and wasn't tested for distortions or unstable vibrations. Its cell is converged to about 0.3% by its stress, with any steps made between relaxations in fixed cells.", "The space group and the ground state are the bulk crystal's, as are the sizes of the errors in the later notes, though their warnings about the method hold for the layer too.", "The remaining notes are on the crystal's structure and ground state.", "Without a U, r²SCAN+rVV10 can turn an insulating oxide or halide with moments into a metal.", "r²SCAN+rVV10 can give a metal moments that are too large, or that the real one lacks, and can choose the wrong order."], "caution": "Some of these results are doubtful; see the notes after them.", "values": {"exfoliation_energy_meV_per_Å2": 20.3, "exfoliation_energy_meV_per_atom": 109, "layer_band_gap_eV": 0.21, "layer_gap_is_direct": null, "layer_least_direct_gap_within_one_spin_eV": 0.25, "layer_least_direct_gap_at": "k = (0.5, 0)", "layer_band_gap_hse06_eV": 0.79, "layer_band_gap_with_spin_orbit_eV": 0.18, "layer_ionisation_energy_eV": 6.54, "layer_electron_affinity_eV": 6.34, "layer_magnetic_order": "ferrimagnetic", "layer_net_moment_μB_per_formula_unit": 0.0, "layer_thickness_between_outermost_nuclei_Å": 5.29, "layer_strain_when_freed_percent": {"least": -4.0, "greatest": -2.6}, "layer_spacing_in_the_crystal_Å": 5.38, "shortest_contact_between_layers_Å": 3.24}, "structure": {"free_layer": {"layer_group_in_its_standard_setting": "p-1", "cell": {"a": 6.948, "b": 7.626, "gamma": 108.65}, "columns": ["element", "x", "y", "height_Å", "moment_within_its_sphere_μB"], "atoms": [["Ag", 0.0, 0.0, 0.0, -0.19], ["Cu", 0.5, 0.5, 0.0, 0.41], ["I", 0.6774, 0.0225, -1.671, -0.1], ["I", 0.3226, 0.9775, 1.671, -0.1], ["Br", 0.6361, 0.6935, -2.647, -0.03], ["Br", 0.2521, 0.2661, -1.332, -0.01], ["Br", 0.7592, 0.3542, -0.302, 0.07], ["Br", 0.2408, 0.6458, 0.302, 0.07], ["Br", 0.7479, 0.7339, 1.332, -0.01], ["Br", 0.3639, 0.3065, 2.647, -0.03]], "relaxed_in": "r²SCAN+rVV10"}, "bulk_crystal": {"cell": {"a": 6.246, "b": 7.131, "c": 8.019, "alpha": 119.73, "beta": 104.62, "gamma": 95.96}, "sites": [["Ag", "1a", 0, 0, 0], ["Cu", "1f", 0.5, 0, 0.5], ["I", "2i", 0.1439, 0.5927, 0.8449], ["Br", "2i", 0.1507, 0.0763, 0.3658], ["Br", "2i", 0.3122, 0.6249, 0.4016], ["Br", "2i", 0.424, 0.1835, 0.9071]], "relaxed_in": "r²SCAN+rVV10", "starting_structure": "a calculated one from the Alexandria database"}}, "ground_state": {"method": "r²SCAN+rVV10", "program": "dft", "energy_above_hull_meV_per_atom": 37, "magnetic_order": "antiferromagnetic"}, "notes_on_the_results": {"notes": ["The layer's gap comes out indirect, with its valence top at Γ and its conduction bottom at a point near k = (0.13, −0.35), but by under 0.1 eV, too little for the method to settle.", "In HSE06, by the DFT code, at the same positions and without spin–orbit coupling, the layer's gap is 0.79 eV. The crystal's gap in HSE06 is 0.56 eV.", "In the DFT code's r²SCAN+rVV10, the layer's gap is 0.18 eV with spin–orbit coupling and 0.21 eV without. The gaps alone don't show whether it has inverted the bands. The run with the coupling was started with the spins along the layer's normal.", "The shortest contact between the crystal's layers is Ag–Br, which may be partly a chemical bond, unlike those in the van der Waals crystals of our tests.", "The remaining notes are on the crystal's structure and ground state.", "The crystal's relaxation moved far from the starting structure.", "Spin–orbit coupling takes the ground state's density of states at the Fermi level from 0.23 to 0.32 per eV per atom."]}, "run_times": {"this_property": ["r²SCAN+rVV10 single point, 10 runs (spin-polarised): from 8 s (10 atoms, 20 k-points, cell with vacuum) to 14 min (20 atoms, 392 k-points) on 16 vCPUs, summing to 56 min.", "r²SCAN+rVV10 relaxation in a fixed cell, 7 runs (10 atoms, 56 k-points, spin-polarised, cell with vacuum): from 23 s (5 steps) to 1.7 min (7 steps) on 16 vCPUs, summing to 8.0 min.", "r²SCAN+rVV10 single point with band energies, 5 runs (10 atoms, spin-polarised, cell with vacuum): from 12 s (16 k-points, bands at 19 k-points) to 93 s (20 k-points, bands at 74 k-points) on 16 vCPUs, summing to 3.9 min.", "HSE06 single point with band energies, 6 runs (spin-polarised): from 61 s (10 atoms, 9 k-points, bands at 8 k-points, cell with vacuum) to 1.9 min (20 atoms, 24 k-points, bands at 6 k-points) on 32 vCPUs (Intel Xeon), summing to 8.4 min.", "PBEsol+U single point, 4 runs (6 k-points, spin-polarised): from 17 s (20 atoms) to 27 s (10 atoms, cell with vacuum) on 4 vCPUs (Intel Xeon), summing to 89 s.", "PBEsol+U search for the lowest filling of the orbitals, 2 runs (6 k-points, spin-polarised, light settings): 27 s (20 atoms) and 37 s (10 atoms, cell with vacuum) on 4 vCPUs (Intel Xeon).", "r²SCAN+rVV10+SOC single point with band energies, 2 runs (10 atoms, 16 k-points, cell with vacuum): 19 s (with a search for the band edges over many further k-points) and 94 s (bands at 19 k-points) on 16 vCPUs.", "Together these used 23 vCPU-hours."]}}